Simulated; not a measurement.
{"formula": "Al2SnO5", "space_group": "Cmcm", "property": "relaxed structure and formation energy", "method": {"name": "r²SCAN", "program": "dft", "known_error": "On oxides and halides in our tests, it missed measured formation enthalpies by 0.07 eV per atom and volumes by 1% on average. Its competing phases and elements may have used any of our builds. Put on one zero, their energies agreed within 0.13 meV per atom in nine of ten, but about one magnetic run in fifty ended in another state."}, "notes": ["A learned potential took the relaxation's first steps, and DFT finished it. No distortion of lower symmetry was looked for, except any that an order of spins or orbitals brings, so the crystal may be unstable against one.", "The values with spin–orbit coupling rest on a further run, with no atom moved. All the others leave it out.", "The hull is built from a list of measured and predicted phases of these elements, in the same method. Most of those were relaxed by a learned potential and then loosely by DFT, which in a few left the potential's cell as it was.", "A label such as O1 counts that element's sites, in the structure's order.", "The formation energy is relative to fcc Al, grey Sn and O₂ molecules.", "Our list of phases has no other structure of this formula, so none was compared.", "The gap in r²SCAN is typically 20 to 30% too narrow, by our tests."], "structure": {"cell": {"a": 3.637, "b": 9.571, "c": 10.057}, "sites": [["Al", "8f", 0, 0.1361, 0.0528], ["Sn", "4c", 0, 0.8133, 0.25], ["O", "4c", 0, 0.2226, 0.25], ["O", "8f", 0, 0.0435, 0.6097], ["O", "8f", 0, 0.3102, 0.5659]], "relaxed_in": "r²SCAN", "before_relaxation": {"source": "a calculated one from the Alexandria database", "space_group": "Cmcm", "cell": {"a": 3.668, "b": 9.697, "c": 10.185}, "sites": [["Al", "8f", 0, 0.1363, 0.0526], ["Sn", "4c", 0, 0.815, 0.25], ["O", "4c", 0, 0.2219, 0.25], ["O", "8f", 0, 0.0431, 0.6088], ["O", "8f", 0, 0.3095, 0.5657]]}}, "values": {"formation_energy_eV_per_atom": -2.671, "energy_above_hull_meV_per_atom": 98, "cohesive_energy_eV_per_atom": 5.75, "band_gap_eV": 4.05, "gap_is_direct": false, "least_direct_gap_eV": 4.14, "density_g_per_cm3": 4.79, "volume_Å3_per_atom": 10.94, "magnetic_order": "none", "formation_energy_with_spin_orbit_eV_per_atom": -2.668, "band_gap_with_spin_orbit_eV": 4.06, "least_direct_gap_with_spin_orbit_eV": 4.14, "dimensions_of_bonding": 3, "is_polar": false, "nearest_neighbours_Å": {"Al–O": 1.81, "Sn–O": 1.97}, "neighbours": {"Al": "6 O at 1.81 to 2.15 Å", "Sn": "6 O (2 at 1.97, 2 at 2.01 and 2 at 2.20 Å)", "O1": "2 Sn at 2.01 Å and 2 Al at 2.15 Å", "O2": "2 Al at 1.81 and 1.86 Å and 1 Sn at 1.97 Å", "O3": "3 Al (2 at 1.89 and 1 at 2.05 Å) and 1 Sn at 2.20 Å"}, "shortest_distances_of_other_pairs_Å": {"Al–Al": 2.81, "Al–Sn": 3.08, "Sn–Sn": 3.64}, "lowest_mixture_of_other_formulas": [{"formula": "Al2O3", "space_group": "R-3c", "share_of_atoms": 0.625, "formation_energy_eV_per_atom": -3.308, "structure_is_from": "the Materials Project"}, {"formula": "SnO2", "space_group": "P4_2/mnm", "share_of_atoms": 0.375, "formation_energy_eV_per_atom": -1.869, "structure_is_from": "the Materials Project"}], "energy_above_that_mixture_meV_per_atom": 98}, "notes_on_the_results": {"notes": ["Through its 6 O, Al shares edges with 3 Al and 3 Sn, and corners with 3 Al (Al–O–Al 135 to 148°) and 1 Sn. Through its 6 O, Sn shares edges with 6 Al, and corners with 2 Al and 2 Sn (Sn–O–Sn 129°).", "No moments survive from a start with parallel spins.", "The band gap is indirect, from a point near k = (0.34, 0.71, 0) to Γ. The least direct gap lies at Γ. Here k is in the reciprocal axes of the conventional cell."]}, "run_times": {"relaxation_and_ground_state": ["The learned potential PET-MAD, first guess at the structure, which DFT may not use (16 atoms): 11 s on 4 vCPUs (Intel Xeon).", "r²SCAN single point (16 atoms, 80 k-points, spin-polarised): 3 s on one H100 GPU.", "r²SCAN single point, 2 runs (16 atoms): 7 s (40 k-points) and 8 s (240 k-points) on 4 vCPUs.", "r²SCAN relaxation (16 atoms, 80 k-points, 6 steps): 3 s on one H100 GPU.", "r²SCAN single point with band energies (16 atoms, 80 k-points, bands at 85 k-points): 3 s on one H100 GPU.", "r²SCAN single point with band energies (16 atoms, 80 k-points, bands at 38 k-points): 13 s on 16 vCPUs (Intel Xeon).", "r²SCAN single point with band energies (16 atoms, 80 k-points, bands at 15 k-points): 24 s on 4 vCPUs (AMD EPYC 7R43).", "r²SCAN+SOC single point with band energies (16 atoms, 40 k-points, bands at 13 k-points): 7 s on 16 vCPUs (Intel Xeon).", "Together these used 8.7 vCPU-minutes and 9 s of an H100."]}}